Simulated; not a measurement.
{"formula": "SrCu(SeO3)2", "space_group": "C2/c", "property": "lattice thermal conductivity", "of": {"temperature_K": 300}, "method": {"name": "the phonons' Boltzmann equation with three-phonon, four-phonon and isotope scattering but none by spins, and wave-like tunnelling between branches, on forces from r²SCAN", "program": "The DFT code, phono3py 4.13 and FourPhonon 1.3, with our own scripts for the force constants", "known_error": "In our test of r²SCAN near 300 K on 44 crystals that are bonded in three dimensions, it lay typically 13% above single crystals' measured values and 50% above polycrystals', and one in ten was off by a factor of 2. None of those was a metal or a magnet, or held hydrogen."}, "notes": ["The conductivity is a mean over directions, for the perfect lattice as it is at 0 K, whether or not that survives to this temperature.", "The force constants were fitted to the forces in 36 randomly displaced supercells, with Born charges found by perturbation theory with PBEsol+U, on the crystal as relaxed in that, with a U of 7 eV on Cu.", "The strongest bonds set the cubic forces' share, which says little of a loosely held atom.", "The carriers' medians are weighted by the heat that each mode carries, and that of the free path needn't be the product of the other two. These medians follow whichever modes still carry the heat, so more scattering can raise them.", "The carriers' speed along a direction is only its part that way, and the figures that name no direction are of the mean.", "Branches are counted from the lowest at each wavevector.", "The phonons' mesh has 378 wavevectors, and a listed mode's share of the heat is that of all its equivalent wavevectors together. The modes nearest Γ also stand for the longer waves that the mesh misses, so their shares, and those of the lowest frequencies, depend on the mesh.", "Tunnelling between branches is in the conductivity, and is left out of the shares of the heat and of the medians.", "The grains' walls are taken to scatter every phonon. The values by axis within one grain have the bulk crystal's tunnelling.", "An element's sites are numbered in the order in which the structure lists them.", "The heat capacity and the diffusivity too are the vibrations' alone.", "Wavevectors q are in the reciprocal axes of the conventional cell.", "The remaining notes are on the crystal's structure and ground state.", "r²SCAN can choose the wrong magnetic order, or give one to a crystal that really has none."], "caution": "The crystal's structure or ground state is in some doubt; see the notes after the results.", "values": {"conductivity_W_per_m_K": 2.8, "conductivity_by_axis_W_per_m_K": {"a": 2.1, "b": 3.6, "c": 2.7}, "principal_conductivities_W_per_m_K": [1.7, 3.2, 3.6], "isotopically_pure_conductivity_W_per_m_K": 2.8, "conductivity_in_100_nm_grains_W_per_m_K": 2.2, "conductivity_by_axis_within_one_100_nm_grain_W_per_m_K": {"a": 1.6, "b": 3.0, "c": 2.1}, "frequency_below_which_heat_is_carried_in_100_nm_grains_cm-1": {"50%": 60, "90%": 204}, "percent_of_heat_by_the_lowest_three_branches_in_100_nm_grains": 43, "lattice_thermal_diffusivity_mm2_per_s": 1.3, "isochoric_heat_capacity_MJ_per_m3_K": 2.09, "heat_carriers": {"median_free_path_nm": 15, "median_speed_km_per_s": 2.0, "median_lifetime_ps": 7.1, "percent_of_heat_capacity_that_carries_half_the_heat": 1.5}, "heat_carriers_along_the_best_direction": {"median_speed_km_per_s": 1.7, "median_lifetime_ps": 4.9, "percent_of_heat_capacity_that_carries_half_the_heat": 1.9}, "heat_carriers_along_the_worst_direction": {"median_speed_km_per_s": 1.3, "median_lifetime_ps": 8.8, "percent_of_heat_capacity_that_carries_half_the_heat": 0.74}, "frequency_below_which_heat_is_carried_cm-1": {"50%": 51, "90%": 180}, "percent_of_heat_by_frequency_cm-1": {"0 to 50": 49, "50 to 100": 31, "100 to 150": 6, "150 to 200": 5, "200 to 250": 3, "250 to 300": 1, "over 300": 4}, "percent_of_heat_by_branch": {"1": 19, "2": 20, "3": 13, "4": 11, "5": 8, "6": 5, "7 to 60": 26}, "modes_that_carry_the_most_heat": [{"branch": 1, "at": "q = (1/7, 0, 0)", "equivalent_wavevectors": 2, "frequency_cm-1": 11, "speed_km_per_s": 2.2, "lifetime_ps": 110, "percent_of_heat": 2.3}, {"branch": 3, "at": "q = (1/7, 0, 0)", "equivalent_wavevectors": 2, "frequency_cm-1": 22, "speed_km_per_s": 3.9, "lifetime_ps": 33, "percent_of_heat": 2.2}, {"branch": 3, "at": "q = (1/7, 1/9, 0)", "equivalent_wavevectors": 4, "frequency_cm-1": 40, "speed_km_per_s": 4.4, "lifetime_ps": 12, "percent_of_heat": 2.1}, {"branch": 4, "at": "q = (0, 0, 1/3)", "equivalent_wavevectors": 2, "frequency_cm-1": 36, "speed_km_per_s": 4.6, "lifetime_ps": 16, "percent_of_heat": 2.0}, {"branch": 2, "at": "q = (0, 1/9, 0)", "equivalent_wavevectors": 2, "frequency_cm-1": 24, "speed_km_per_s": 3.2, "lifetime_ps": 35, "percent_of_heat": 2.0}, {"branch": 2, "at": "q = (1/7, 1/9, 0)", "equivalent_wavevectors": 4, "frequency_cm-1": 25, "speed_km_per_s": 3.1, "lifetime_ps": 21, "percent_of_heat": 1.9}, {"branch": 2, "at": "q = (1/7, 0, 0)", "equivalent_wavevectors": 2, "frequency_cm-1": 12, "speed_km_per_s": 2.0, "lifetime_ps": 100, "percent_of_heat": 1.8}, {"branch": 2, "at": "q = (0, 0, 1/3)", "equivalent_wavevectors": 2, "frequency_cm-1": 23, "speed_km_per_s": 3.0, "lifetime_ps": 28, "percent_of_heat": 1.6}], "heat_capacity_weighted_anharmonic_linewidth_percent_of_frequency": 2.4, "cubic_forces_at_classical_thermal_displacements_percent_of_harmonic": 17, "four_phonon_percent_of_heat_carrying_phonons_scattering": 11, "tunnelling_percent_of_conductivity": 10}, "structure": {"cell": {"a": 8.007, "b": 5.135, "c": 14.915, "beta": 90.34}, "sites": [["Sr", "4e", 0, 0.0541, 0.25], ["Cu", "4a", 0, 0, 0], ["Se", "8f", 0.146, 0.4968, 0.4071], ["O", "8f", 0.0251, 0.293, 0.0823], ["O", "8f", 0.0495, 0.2058, 0.8957], ["O", "8f", 0.1971, 0.4381, 0.3006]], "relaxed_in": "r²SCAN", "starting_structure": "a measured one from the Crystallography Open Database"}, "ground_state": {"method": "r²SCAN", "program": "dft", "energy_above_hull_meV_per_atom": 0, "magnetic_order": "antiferromagnetic"}, "notes_on_the_results": {"notes": ["The direction of the lowest principal value lies 34° from a.", "The forces are those of the antiferromagnetic state that was calculated, at 0 K. Its spins then have less symmetry than the crystal, so the fit averages the force constants over their domains, and misses the harmonic forces by 0.4%. Heat that the spins carry is left out, and so is their scattering of phonons. That scattering would lower the lattice's part, above all where the spins are disordered. In our test at 300 K, MnF₂, MnO and MnTe, and NiO and Fe₂O₃ with a U, came out at 0.7 to 1.4 times their measured conductivities, but Cr₂O₃ at 3.4 times.", "The conductivity would be 12% higher without four-phonon scattering, and 1% lower in the relaxation-time approximation.", "Our own correction for the longest sound waves, which phono3py's mesh samples poorly, gives 11% of the conductivity.", "Tunnelling isn't calculated again for the mean values without four-phonon scattering, with one isotope of each element and in grains, but is held at 0.28 W/(m K).", "By the fitted force constants, the lowest optical mode at Γ is 41 cm⁻¹, moving the atoms mostly along a, with 37% of its kinetic energy on Sr, 34% on Se and 29% on O (14% on O3 and 10% on O2); and the lowest mode of the waves that double the cell, at q = (0, 0, 1/2), is 23 cm⁻¹, moving the atoms mostly along a, with 38% of its kinetic energy on Se, 25% on O, 24% on Sr and 13% on Cu. Under 40 cm⁻¹ the fit can be off by tens of cm⁻¹, and can hide a weak instability.", "A separate calculation of its harmonic spectrum, by frozen waves, found no imaginary mode at its own wavevectors.", "The remaining notes are on the crystal's structure and ground state.", "Without a U, the gap in r²SCAN of a compound with moments on an open d shell can be several times too narrow."]}, "run_times": {"this_property": ["Drawing of randomly displaced supercells: 2 s on 4 vCPUs (AMD EPYC).", "r²SCAN single point, 40 runs (spin-polarised): from 43 s (120 atoms, 4 k-points) to 5.5 min (200 atoms, 2×2×2 k-mesh) on 16 vCPUs (AMD EPYC), summing to 57 min.", "PBEsol+U single point, 3 runs (40 atoms, spin-polarised): from 11 s (16 k-points) to 32 s (64 k-points) on 16 vCPUs (AMD EPYC), summing to 56 s.", "PBEsol+U search for the lowest filling of the orbitals (40 atoms, 6 k-points, spin-polarised, light settings): 31 s on 4 vCPUs (AMD EPYC).", "PBEsol+U relaxation (40 atoms, 16 k-points, spin-polarised, 6 steps): 24 s on 16 vCPUs (AMD EPYC).", "PBEsol+U single point with band energies, 2 runs (40 atoms, 64 k-points, spin-polarised): 44 s (bands at 52 k-points) and 62 s (bands at 66 k-points) on 16 vCPUs (AMD EPYC).", "PBEsol+U DFPT permittivity and Born charges with their ground state (40 atoms, 30 k-points, 48-point k-mesh for the field's response in a reduced basis, spin-polarised): 10 min on 32 vCPUs (AMD EPYC).", "phono3py and FourPhonon, phonon Boltzmann transport with three-phonon scattering and randomly sampled four-phonon processes, after a fit of force constants to given forces (20 atoms, 378 three-phonon q-points): 10 min on 16 vCPUs (AMD EPYC).", "Together these used 25 vCPU-hours."]}}